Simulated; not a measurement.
{"film": "amorphous SrTiO₃", "guest": "Sn", "charge": "+2", "method": "Plane-wave PAW DFT in our DFT code, at Γ, in fixed periodic cells with one added atom of the guest. Many starts were proposed by a learned potential, and r²SCAN found every structure here, with a cutoff of 330 eV, coarse grids and a held total spin. Energies are single points at those structures, with a free spin and the program's search for lower electronic states, in r²SCAN, r²SCAN+rVV10 and PBEsol at 570 eV, and in HSE06 and DD-PBE0 at 510 eV. (The cutoffs are smooth, and the program's warnings quote their upper ends, 10% higher.) Another method may prefer another site, spin or path than r²SCAN's. DD-PBE0 is PBE0 with 1/ε∞ of exact exchange, here 0.26. A full shell with a wide gap was tested for a magnetic state only in r²SCAN. There is no spin–orbit coupling, and no thermal or zero-point term. A cell's highest filled and lowest empty Kohn–Sham levels are given where they lie at the guest, shifted for its images, which can put them outside the gap.", "cells": "The film is modelled by 6 periodic cells, with no surface, which were chosen from 8 for a low energy and a wide gap. First the learned potential PET-MAD-S 1.6 quenched them from the melt at a median rate of about 60 K/ps, with springs to keep hot anions from pairing. r²SCAN, in an earlier build of our DFT code, then aged each by keeping whichever of over 100 local disturbances lowered it, and r²SCAN+rVV10 relaxed it to zero stress. This record uses 2 of them.", "check_against_measurements": "This film and charge haven't been checked. In the method's main check, which it missed, singly charged ions' barriers in SiO₂ and As₂Se₃ were about a quarter too low. Six looser comparisons were from 56% too low to 31% too high, and four disputed or doubtful measurements were missed by factors of 2 to 9.", "known_errors": "Cells' barriers scatter by a median 21% of their mean. A missed chain leaves a barrier too high, and a missed site too low. Searched twice as hard from another seed, 11 barriers under 2.8 eV moved by a mean of 7% (37% at worst). Higher ones are usually too high: 11 moved by a mean of 12% (39% at worst), mostly downwards. The RPA, at r²SCAN's structures, differed from 113 full shells' barriers by a mean of 4%, and VASP's r²SCAN from 14 barriers by 1%. In cells four times as large, 9 barriers at charge +1 moved by a mean of 1.4%, and 3 other saddles weren't found again. Real films have rarer and deeper traps, and other defects, than a few small cells do.", "film_alone": {"atoms_in_a_cell": {"O": 63, "Sr": 21, "Ti": 21}, "density_g_per_cm3": 4.22, "r²SCAN_permittivity_at_Γ_as_a_median_of_three_cells": {"static": 15.32, "optical": 3.8}, "gap_at_Γ_eV": {"r²SCAN": 3.57, "r²SCAN+rVV10": 3.56, "PBEsol": 3.17, "HSE06": 4.8, "DD-PBE0": 5.67}}, "definitions": "A cell's barrier is the highest top on the lowest chain of hops found that takes the guest from its lowest site to a site at least 10 Å away, and counts from the lowest site. The search, in r²SCAN, pulled the guest from the low sites in many directions, ran elastic bands between some of them, converged the saddles that mattered, and relaxed to both sides of each. The other methods were run only at the first site and r²SCAN's one or two highest tops, so they can miss their own highest. It's that atom's own barrier, with no field and no other defect. The charge is the whole cell's, and the barrier has no correction for its images. The film's strain energy is that of its atoms as they stand, with the guest taken away, over the untouched film. Its lasting change compares the last site with the first, each emptied and relaxed. Two of the film's atoms count as bonded up to 0.33 Å over their covalent radii's sum, unless both are Si, Ge, B or P and they share two or more N, O or C neighbours. A bond is listed as broken or made only if their distance also changes by over 0.5 Å, and a metal's contacts with metals, Si or Ge aren't listed.", "this_charge's_mean_energy_over_the_stablest_at_mid-gap_eV": {"r²SCAN": 0.04, "HSE06": 0.27}, "mean_barrier_eV": {"r²SCAN": 2.48, "r²SCAN+rVV10": 2.5, "PBEsol": 2.07, "HSE06": 2.33, "DD-PBE0": 2.34}, "methods_spread_percent_of_r²SCAN's": 17, "methods_agree_on_the_cells'_order": false, "rates": {"about": "log₁₀ of the rate a second of such a move, from each method's mean barrier, with an assumed prefactor of 10¹³ a second, no field, and the film and the charge unchanged. An error of 0.2 eV is 1.5 powers of ten at 400 °C.", "100 °C": {"r²SCAN": -20.5, "r²SCAN+rVV10": -20.8, "PBEsol": -15.0, "HSE06": -18.5, "DD-PBE0": -18.6, "r²SCAN's_slowest_and_fastest_cells": [-22.0, -19.0]}, "400 °C": {"r²SCAN": -5.6, "r²SCAN+rVV10": -5.7, "PBEsol": -2.5, "HSE06": -4.4, "DD-PBE0": -4.5, "r²SCAN's_slowest_and_fastest_cells": [-6.4, -4.7]}}, "by_cell": {"cell 1": {"search": "4 paths that a learned potential proposed, 198 pulls and 14 bands met 119 sites and 31 converged saddles, in 11,347 force calls, of which the last 4,128 gained little or nothing.", "barrier_eV": {"r²SCAN": 2.59, "r²SCAN+rVV10": 2.62, "PBEsol": 2.04, "HSE06": 2.38, "DD-PBE0": 2.39}, "r²SCAN": {"lowest_site": {"film's_bonds_changed": {"broken": {"Sr–O": 4}, "made": {"Sr–O": 5}}, "neighbours_Å": "O 2.05, O 2.11, O 2.17", "guest's_Bader_charge_e": 1.32, "cell's_moment_μB": 0, "highest_filled_level": {"over_the_film's_valence_edge_eV": 0.03, "share_on_the_guest": 0.36}, "film's_strain_energy_eV": 3.13, "atoms_within_3.6_Å_of_the_guest_xyz": "O 1.26 -1.60 0.23; O -0.46 -0.11 2.06; O -1.95 -0.61 -0.75; O -0.47 -2.19 -2.36; Ti -1.79 -0.76 -2.64; O 2.30 -0.04 -2.44; Sr 0.55 2.26 2.42; Sr -2.56 1.98 -0.87; O -0.30 0.06 -3.47; Ti 1.14 -1.26 -3.09; O -1.56 2.94 1.25; Sr 2.09 -1.08 2.67"}, "highest_top": {"distance_from_the_lowest_site_Å": 9.1, "film's_bonds_changed_since_then": {"broken": {"Sr–O": 12}, "made": {"Sr–O": 8, "Ti–O": 1}}, "neighbours_Å": "O 2.04, O 2.10, O 2.16, Sr 3.09, Sr 3.48", "guest's_Bader_charge_e": 1.35, "cell's_moment_μB": 0, "film's_strain_energy_eV": 4.87, "atoms_within_3.6_Å_of_the_guest_xyz": "O -1.48 1.39 0.22; O 0.45 0.23 2.04; O -1.54 -1.15 0.98; Ti -0.60 -1.19 2.52; O 1.67 1.62 -1.67; O 0.42 -3.00 -0.12; Sr 0.25 0.35 -3.06; Ti -3.03 0.42 0.78; O 1.39 -1.63 -2.68; Sr -0.26 2.83 2.01; Sr 3.25 -0.49 -1.13; O -2.58 -0.54 -2.31; O 2.85 -1.94 0.98"}, "hops": [{"top_eV": 1.47, "neighbours_at_the_top_Å": "O 2.08, O 2.09, O 2.12, Sr 3.68", "next_site_eV": 1.27, "neighbours_there_Å": "O 2.06, O 2.09, O 2.17, Sr 3.56", "guest_moves_Å": 1.1, "film's_largest_move_Å": 3.5, "lesser_sites_passed": 1}, {"top_eV": 1.83, "neighbours_at_the_top_Å": "O 2.01, O 2.07, Sr 3.52", "next_site_eV": 0.21, "neighbours_there_Å": "O 2.10, O 2.14, O 2.26, O 2.62, Sr 3.72", "guest_moves_Å": 3.0, "film's_largest_move_Å": 1.8, "lesser_sites_passed": 2}, {"top_eV": 1.96, "neighbours_at_the_top_Å": "O 2.02, O 2.07, O 2.53, Sr 3.32", "next_site_eV": 1.76, "neighbours_there_Å": "O 2.05, O 2.10, O 2.17, O 2.60, Sr 3.23", "guest_moves_Å": 1.1, "film's_largest_move_Å": 1.5}, {"top_eV": 2.41, "neighbours_at_the_top_Å": "O 2.07, O 2.12, O 2.15, O 2.41, Sr 3.07, Sr 3.10", "next_site_eV": 0.71, "neighbours_there_Å": "O 2.04, O 2.07, O 2.23, O 2.60, Sr 3.06", "guest_moves_Å": 2.7, "film's_largest_move_Å": 2.9, "lesser_sites_passed": 1}, {"top_eV": 1.62, "neighbours_at_the_top_Å": "O 2.07, O 2.08, Sr 3.12, Sr 3.40", "next_site_eV": 0.87, "neighbours_there_Å": "O 2.16, O 2.17, O 2.17", "guest_moves_Å": 3.4, "film's_largest_move_Å": 1.7, "lesser_sites_passed": 1}, {"top_eV": 2.59, "neighbours_at_the_top_Å": "O 2.04, O 2.10, O 2.16, Sr 3.09, Sr 3.48", "next_site_eV": 0.43, "neighbours_there_Å": "O 2.12, O 2.12, O 2.29", "guest_moves_Å": 5.1, "film's_largest_move_Å": 4.1, "lesser_sites_passed": 5}], "film's_bonds_changed_at_the_end": {"broken": {"Sr–O": 13, "Ti–O": 1}, "made": {"Sr–O": 12, "Ti–O": 1}}, "lasting_change_in_the_film_eV": 1.55}}, "cell 2": {"search": "251 pulls and 12 bands met 90 sites and 23 converged saddles, in 9,437 force calls, of which the last 4,066 gained little or nothing.", "barrier_eV": {"r²SCAN": 2.37, "r²SCAN+rVV10": 2.38, "PBEsol": 2.1, "HSE06": 2.28, "DD-PBE0": 2.29}, "r²SCAN": {"lowest_site": {"film's_bonds_changed": {"broken": {"Sr–O": 1}, "made": {"Sr–O": 1}}, "neighbours_Å": "O 2.04, O 2.12, O 2.18, Sr 3.38", "guest's_Bader_charge_e": 1.34, "cell's_moment_μB": 0, "highest_filled_level": {"over_the_film's_valence_edge_eV": 0.17, "share_on_the_guest": 0.36}, "film's_strain_energy_eV": 2.96, "atoms_within_3.6_Å_of_the_guest_xyz": "O -0.21 -0.33 2.01; O 2.11 -0.15 -0.12; O 0.44 -2.07 -0.51; O -2.24 -1.05 -1.66; Ti 2.39 0.80 -1.76; O -1.83 2.20 1.19; O 1.80 2.36 -0.92; Ti 2.39 -2.09 -0.45; Sr -0.16 -1.38 -3.00; Ti -1.25 1.36 2.82; Sr -3.36 0.20 0.35; Sr 0.15 -2.79 1.91; O 1.20 0.74 -3.12; O -2.39 2.03 -1.55; O 0.46 2.10 2.84"}, "highest_top": {"distance_from_the_lowest_site_Å": 7.3, "film's_bonds_changed_since_then": {"broken": {"Sr–O": 5, "Ti–O": 1}, "made": {"Sr–O": 8, "Ti–O": 1}}, "neighbours_Å": "O 2.06, O 2.12, O 2.24, Sr 3.02, Sr 3.31", "guest's_Bader_charge_e": 1.39, "cell's_moment_μB": 0, "highest_filled_level": {"over_the_film's_valence_edge_eV": 0.41, "share_on_the_guest": 0.31}, "film's_strain_energy_eV": 3.53, "atoms_within_3.6_Å_of_the_guest_xyz": "O 0.33 -1.97 0.50; O 0.66 0.17 -2.00; O 1.47 1.68 0.05; O -1.33 2.28 0.76; O -1.26 -0.72 2.51; Ti 1.38 1.85 -1.94; Sr -1.96 1.37 -1.85; Ti -1.60 -2.14 1.46; O -2.32 -2.09 -0.36; Sr 0.17 1.23 3.07; Ti 1.96 -2.47 1.22; Ti 0.39 3.35 0.33; O 0.04 3.02 -1.69; O 3.23 -1.27 0.80"}, "hops": [{"top_eV": 1.34, "neighbours_at_the_top_Å": "O 2.03, O 2.17, O 2.29, Sr 3.11, Sr 3.19", "next_site_eV": 0.9, "neighbours_there_Å": "O 2.06, O 2.12, O 2.12, O 2.43, Sr 3.06", "guest_moves_Å": 2.9, "film's_largest_move_Å": 1.0}, {"top_eV": 2.26, "neighbours_at_the_top_Å": "O 2.08, O 2.13, O 2.14, O 2.65, Sr 2.96", "next_site_eV": 1.81, "neighbours_there_Å": "O 2.12, O 2.14, O 2.24, O 2.33, Sr 3.14", "guest_moves_Å": 3.7, "film's_largest_move_Å": 1.2, "lesser_sites_passed": 3}, {"top_eV": 2.37, "neighbours_at_the_top_Å": "O 2.06, O 2.12, O 2.24, Sr 3.02, Sr 3.31", "next_site_eV": 1.49, "neighbours_there_Å": "O 2.06, O 2.15, O 2.18, O 2.40, Sr 2.98, Sr 3.70", "guest_moves_Å": 2.3, "film's_largest_move_Å": 1.2, "lesser_sites_passed": 2}, {"top_eV": 1.96, "neighbours_at_the_top_Å": "O 2.06, O 2.17, O 2.27, Sr 3.08", "next_site_eV": 1.06, "neighbours_there_Å": "O 2.13, O 2.16, O 2.21, O 2.40, O 2.61", "guest_moves_Å": 2.0, "film's_largest_move_Å": 1.1, "lesser_sites_passed": 1}, {"top_eV": 1.24, "neighbours_at_the_top_Å": "O 2.05, O 2.14, O 2.16, O 2.59, Ti 3.08, Sr 3.29", "next_site_eV": 1.04, "neighbours_there_Å": "O 2.06, O 2.08, O 2.13, Ti 3.00", "guest_moves_Å": 0.8, "film's_largest_move_Å": 1.7}, {"top_eV": 2.0, "neighbours_at_the_top_Å": "O 2.04, O 2.10, O 2.48, O 2.55, Ti 3.03, Sr 3.14", "next_site_eV": 1.88, "neighbours_there_Å": "O 2.08, O 2.12, O 2.12, Ti 2.94", "guest_moves_Å": 2.0, "film's_largest_move_Å": 0.7, "lesser_sites_passed": 1}], "film's_bonds_changed_at_the_end": {"broken": {"Sr–O": 3, "Ti–O": 2}, "made": {"Sr–O": 4, "Ti–O": 1}}, "lasting_change_in_the_film_eV": 0.0}}}, "doubts": ["Some of these results are doubtful; see the notes after them."], "notes_on_the_results": {"doubts": ["In cell 1 the guest leaves the film damaged, so a lower way probably exists, which may be a collective one."]}, "run_times": ["further relaxations at one charge, in r²SCAN at the searches' cutoff, in our DFT code, 2 runs (106 atoms): 68 to 83 s each on one H100.", "a stretch of the search for hops, in r²SCAN at the searches' cutoff, in our DFT code, 3 runs (106 atoms): 432 to 997 s each on one H100.", "searches for saddles and their ends with a learned potential, and not DFT, 2 runs (106 atoms): 322 to 328 s each on one shared H100.", "saddles from proposed paths, in r²SCAN at the searches' cutoff, in our DFT code (106 atoms): 118 s on one H100.", "bands that could complete a lower chain, in r²SCAN at the searches' cutoff, in our DFT code, 2 runs (106 atoms): 19 to 70 s each on one H100.", "single points in r²SCAN, with the search for lower states, in our DFT code, 7 runs (105 to 106 atoms): 113 to 872 s each on 8 vCPUs (AMD EPYC 9755).", "single points in r²SCAN, then r²SCAN+rVV10, then PBEsol, with the search for lower states, in our DFT code, 6 runs (106 atoms): 148 to 265 s each on 8 vCPUs (AMD EPYC 9755).", "single points in HSE06, then DD-PBE0, with the search for lower states, in our DFT code, 6 runs (106 atoms): 17 to 23 s each on one H100.", "relaxations of the film with the guest taken out, in r²SCAN at the searches' cutoff, in our DFT code, 2 runs (105 atoms): 554 to 577 s each on 4 vCPUs (AMD EPYC 9755)."]}